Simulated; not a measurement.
{"formula": "Bi3SeBr7", "space_group": "P3m1", "property": "spin–orbit splittings at the band edges", "method": {"name": "r²SCAN with spin–orbit coupling", "program": "dft", "known_error": "In our tests on 11 semiconductors with no atom heavier than tellurium, r²SCAN's split-off energies were typically 5% under the measured ones (in Carrier and Wei, arXiv:cond-mat/0403409), while its gaps are usually too narrow, and its spin splittings have had only one test against measurement (Sakano et al., arXiv:1205.3005)."}, "notes": ["The bands, and so the gap, were made self-consistent with spin–orbit coupling, with no atom moved.", "Coordinates of k are in the reciprocal axes of the conventional cell.", "The remaining notes are on the crystal's structure and ground state.", "Without spin–orbit coupling, the gap in r²SCAN+rVV10 of a compound of Pb, Bi or Po can be far wider than the real one, as it is in PbTe and Bi₂Te₃.", "With spin–orbit coupling a gap in r²SCAN+rVV10 is usually too narrow, so it needn't be nearer the real one than the gap without."], "structure": {"cell": {"a": 8.219, "c": 6.372}, "sites": [["Bi", "3d", 0.1618, 0.8382, 0], ["Se", "1a", 0, 0, 0.2548], ["Br", "1b", "1/3", "2/3", 0.7138], ["Br", "3d", 0.5015, 0.4985, 0.249], ["Br", "3d", 0.8341, 0.1659, 0.7344]], "relaxed_in": "r²SCAN+rVV10", "starting_structure": "a calculated one, made by putting other elements into a structure from the Materials Project or the Crystallography Open Database and relaxing it with the learned potential PET-OMat"}, "values": {"r²SCAN_gap_without_the_coupling_eV": 2.51, "r²SCAN_gap_with_the_coupling_eV": 1.76, "valence_top_at": "H", "conduction_bottom_at": "near k = (0.02, 0.02, 0.5)", "valence_spin_splitting_meV": 9, "conduction_spin_splitting_meV": 28, "conduction_spin_splitting_coefficient_α_eV_Å": 0.45}, "ground_state": {"method": "r²SCAN+rVV10", "program": "dft", "energy_above_hull_meV_per_atom": 6, "magnetic_order": "none"}, "notes_on_the_results": {"notes": ["Without the coupling, the valence edge at H has three levels within 177 meV. With it, the second pair of levels there lies 112 meV lower than the first, and the third 179 meV lower. The closest fit to one threefold level has a split-off energy of 73 meV. That doesn't count as a value, since unrelated levels can fit an energy so far under their spread by chance.", "Without the coupling, the conduction edge isn't a threefold level that lies clear of the other bands, so it gets no split-off energy.", "Spins at the valence edge: the band's two branches lie 9.2 meV apart. The edge is a valley away from the k-points at which time reversal makes them meet, so it has no linear coefficient. Of such points the band comes nearest to the edge at M, 65 meV lower, near which its branches part by 2αk, with α of 0.28 eV Å along [0 1 0], 0.18 roughly along [2 1 −3], and next to nothing at right angles to both.", "Spins at the conduction edge: the band's two branches lie 28 meV apart. The edge lies 0.032 Å⁻¹ from A, where time reversal makes them meet, and 4.2 meV lower than the band there. Near A they part by 2αk, with a linear coefficient α of 0.45 eV Å across [0 0 1] and next to nothing along it. The spins circle round the point at right angles to k, in Rashba's pattern. Their component along any one axis makes up at most 50% of their squared length, with each direction of k weighted by its splitting squared. Rashba's pattern makes up 100% of the spins' squared length, with the same weights."]}, "run_times": {"this_property": ["r²SCAN single point, 2 runs (11 atoms): 9 s (36 k-points) and 18 s (150 k-points) on 4 vCPUs (AMD EPYC).", "r²SCAN single point with band energies (11 atoms, 36 k-points, bands at 58 k-points): 8 s on 16 vCPUs (AMD EPYC).", "r²SCAN single point with band energies (11 atoms, 36 k-points, bands at 33 k-points): 23 s on 4 vCPUs (AMD EPYC).", "r²SCAN+SOC single point with band energies (11 atoms, 36 k-points, with a search for the band edges over many further k-points): 34 s on 16 vCPUs (AMD EPYC).", "Together these used 15 vCPU-minutes."]}}